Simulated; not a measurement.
{"formula": "Be2Ge2As3P", "space_group": "C2", "property": "surface energy and band edges", "of": {"face": "(1 1 -1)", "terminations": ["GeAs, with BeAs at 0.17 Å beneath it as cut", "As, with BeGe at 0.11 Å beneath it as cut"]}, "method": {"name": "r²SCAN on a slab, with HSE06 for the band edges that are marked so", "program": "our DFT code", "known_error": "In our tests on ten faces, ionisation energies were on average 0.4 eV off in HSE06 and 0.8 in r²SCAN, and up to 1.1 and 1.7 too low (MgO), and seven faces' affinities 0.3 and 0.4 eV off on average, and up to 0.9 and 1.2; the surface energy is untested."}, "notes": ["The band edges are the crystal's own, and leave out the face's states in the gap, which either side may hold.", "The cut breaks 4.9 Be–As (2.25 to 2.26 Å), 2.5 Ge–As (2.42 Å) and 2.5 Ge–P (2.35 Å) bonds per nm², for the two new faces together.", "The slab's two sides differ, so its energy and stress are their means, and any pair of numbers is in the order of the terminations.", "The slab is bare and stoichiometric. A learned potential (PET-OMat) chose its cut and starting positions, from which r²SCAN relaxed it, with its middle held. A reconstruction may have been missed."], "values": {"mean_surface_energy_J_per_m2": 0.96, "ionisation_energy_eV": [5.28, 5.17], "electron_affinity_eV": [4.35, 4.24], "ionisation_energy_hse06_eV": [5.47, 5.36], "electron_affinity_hse06_eV": [4.14, 4.04], "empty_surface_states_below_conduction_bottom_eV": 0.52, "mean_tensile_surface_stress_averaged_over_directions_N_per_m": 0.6, "outer_atoms_move_out_from_slab_middle_A": [{"As": 0.1, "Ge": -0.42}, {"As": 0.09}]}, "structure": {"cell": {"a": 11.984, "b": 5.35, "c": 5.342, "beta": 116.46}, "sites": [["Be", "4c", 0.1216, 0, 0.8631], ["Ge", "4c", 0.1235, 0.4864, 0.379], ["As", "2a", 0, 0.7696, 0], ["As", "4c", 0.2501, 0.2428, 0.2199], ["P", "2b", 0, 0.2189, 0.5]], "relaxed_in": "r²SCAN", "starting_structure": "a calculated one from the Open Quantum Materials Database", "slab": {"atoms": 40, "thickness_A": 18.9, "surface_cell": {"a": 6.56, "b": 6.56, "gamma": 109.7}}}, "ground_state": {"method": "r²SCAN", "program": "our DFT code", "energy_above_hull_meV_per_atom": 3, "magnetic_order": "none"}, "repeats": [{"of": "a slab", "report": ["VASP repeated this slab, with its atoms where our DFT code left them. Its figures, with our DFT code's in brackets, are: surface energy 0.95 J/m² (0.96 J/m²); surface stress 0.6 N/m (0.6 N/m); ionisation energy 5.27 and 5.17 eV (5.28 and 5.17 eV); electron affinity 4.35 and 4.24 eV (4.35 and 4.24 eV); ionisation energy in HSE06 5.47 and 5.36 eV (5.47 and 5.36 eV); electron affinity in HSE06 4.14 and 4.03 eV (4.14 and 4.04 eV).", "Its runs were for 2 slabs together."]}], "notes_on_the_results": {"notes": ["Another cut of this face gives 0.98 J/m², as the mean of its two sides.", "The remaining notes are on the crystal's structure and ground state.", "At its size, the gap in r²SCAN is typically 20 to 40% too narrow, by our tests, and can be under half the real one."]}, "run_times": {"this_property": ["The learned potential PET-OMat, first guess at the structure, which DFT may not use (8 atoms): 13 s on 4 vCPUs (AMD EPYC).", "The learned potential PET-OMat, screening and relaxations of candidate slabs, 3 runs (at most 128 atoms): from 64 s (1 face) to 4.4 min (15 faces) on 16 vCPUs, summing to 6.6 min.", "Our DFT code, r²SCAN single point, 26 runs: from 16 s (16 atoms, 126 k-points) to 6.0 min (80 atoms, 54 k-points, cell with vacuum) on 16 vCPUs (AMD EPYC), summing to 31 min.", "Our DFT code, r²SCAN single point, 5 runs: from 25 s (8 atoms, 225 k-points) to 33 s (24 atoms, 9 k-points, cell with vacuum) on 4 vCPUs (AMD EPYC), summing to 2.4 min.", "Our DFT code, r²SCAN relaxation in a fixed cell, 8 runs (cell with vacuum): from 24 s (24 atoms, 16 k-points, 5 steps) to 3.9 min (80 atoms, 12 k-points, 6 steps) on 16 vCPUs (AMD EPYC), summing to 10 min.", "Our DFT code, r²SCAN single point with band energies, 4 runs (cell with vacuum): from 78 s (40 atoms, 25 k-points, bands at 20 k-points) to 3.8 min (80 atoms, 15 k-points, bands at 17 k-points) on 16 vCPUs (AMD EPYC), summing to 8.8 min.", "Our DFT code, r²SCAN single point with band energies, 2 runs (8 atoms, bands at 1 k-point): 12 s (5×5×5 k-mesh) and 13 s (135 k-points) on 4 vCPUs (AMD EPYC).", "Our DFT code, HSE06 single point with band energies (8 atoms, 5×5×5 k-mesh, bands at 3 k-points): 44 s on 16 vCPUs (AMD EPYC).", "Our DFT code, HSE06 single point, 4 runs (cell with vacuum): from 7.4 min (24 atoms, 9 k-points) to 1.8 h (48 atoms, 6 k-points) on 16 vCPUs (AMD EPYC), summing to 2.5 h.", "Together these used 56 vCPU-hours.", "These runs were for 6 cuts of its faces together."]}}